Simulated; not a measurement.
{"formula": "La3NiRh6Pt2", "space_group": "R-3m", "property": "Bader charges", "method": {"name": "r²SCAN, with Bader's analysis of the density", "program": "our DFT code", "known_error": "In our tests on over 100 crystals, our DFT code's and VASP's mean charges of an element differed by 0.01 e in the median, and by about 0.3 e at most, in perchlorates, where our DFT code's match a calculation with all the electrons."}, "notes": ["Sites are numbered by element in the order of the structure's list, and are given only where an element's atoms differ by 0.05 e or more.", "A Bader charge is not an oxidation state: in a salt it's usually smaller, and in an alloy it also counts how the atoms share the space.", "Our own script averages the atoms' charges, and gives any maximum of the density on a bond between two like atoms of a non-metal or metalloid to those atoms.", "Electrons between the atoms, as in an electride, count as an atom's unless the density has a maximum there.", "The values leave out spin–orbit coupling."], "structure": {"cell": {"a": 5.372, "c": 25.909}, "sites": [["La", "3a", 0, 0, 0], ["La", "6c", 0, 0, 0.139], ["Ni", "3b", 0, 0, 0.5], ["Rh", "18h", 0.1661, 0.8339, 0.4178], ["Pt", "6c", 0, 0, 0.3324]], "relaxed_in": "r²SCAN", "starting_structure": "a calculated one from the Open Quantum Materials Database"}, "values": {"mean_charges_e": {"La": 1.48, "Ni": -0.26, "Rh": -0.5, "Pt": -0.59}, "charges_of_unlike_sites_e": {"La1": 1.66, "La2": 1.39}, "mean_basin_volumes_Å3": {"La": 19.6, "Ni": 14.0, "Rh": 17.6, "Pt": 18.6}}, "ground_state": {"method": "r²SCAN", "program": "our DFT code", "energy_above_hull_meV_per_atom": 44, "magnetic_order": "none"}, "run_times": {"this_property": ["Our DFT code, r²SCAN single point with Bader charges (12 atoms, 500 k-points): 58 s on 4 vCPUs (Intel Xeon)."]}}